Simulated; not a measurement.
{"formula": "RhPd6Pt", "space_group": "P4/mmm", "property": "magnetocrystalline anisotropy and orbital moments", "method": {"name": "r²SCAN with spin–orbit coupling, in the projected form, by second variation, summed by tetrahedra, without the spins' canting", "program": "dft", "known_error": "On 20 ferromagnetic metals in our tests, given their measured structures and orders, it had the measured easy direction for 16 and the anisotropy constant within a factor of two for 10, but another order can reverse its sign. r²SCAN has no unique form for spins that can tilt. On 60 random magnets with small cells, in the DFT code but with smearing, older PAW data and coarser k-meshes, the spin–orbit part in its multicollinear form, which we trust less, differed from the projected form's by a median of 21%, and had the other sign for 6."}, "notes": ["The anisotropy field is 2K/M, the magnetic hardness is √(K/μ₀M²), and the bound on the energy product is for a coercivity as large as that field.", "With so heavy an element, second variation can be a third off a self-consistent result.", "The anisotropy is for 0 K, and includes the dipolar energy. We haven't tested the orbital moments against measurements.", "An element's sites are numbered as they come in the structure.", "The remaining notes are on the crystal's structure and ground state.", "The magnetic orders were compared without spin–orbit coupling, which is strong on Rh, and can change which is lowest.", "r²SCAN can give a metal moments that are too large, or that the real one lacks, and can choose the wrong order."], "values": {"anisotropy_constant_MJ_per_m3": 2.68, "anisotropy_energy_meV_per_magnetic_atom": 2.0, "easy_axis": "c", "direction_is_clear_of_the_k_point_error": true, "anisotropy_field_T": 17, "magnetic_hardness_parameter": 4.72, "bound_on_the_energy_product_kJ_per_m3": 30, "spin_magnetisation_T": 0.39, "orbital_moments_μB": {"spins along c": {"Rh": 0.123, "Pd1": 0.051, "Pd2": 0.011, "Pd3": 0.043, "Pt": 0.126}, "spins along a": {"Rh": 0.111, "Pd1": 0.062, "Pd2": 0.026, "Pd3": 0.035, "Pt": 0.127}}}, "structure": {"cell": {"a": 3.899, "c": 7.835}, "sites": [["Rh", "1a", 0, 0, 0], ["Pd", "1c", 0.5, 0.5, 0], ["Pd", "1d", 0.5, 0.5, 0.5], ["Pd", "4i", 0, 0.5, 0.2464], ["Pt", "1b", 0, 0, 0.5]], "relaxed_in": "r²SCAN", "starting_structure": "a calculated one from the Alexandria database"}, "ground_state": {"method": "r²SCAN", "program": "dft", "energy_above_hull_meV_per_atom": 38, "magnetic_order": "ferromagnetic"}, "notes_on_the_results": {"notes": ["Spin–orbit coupling is added to the collinear state by second variation. In r²SCAN the spin moments within atomic spheres are Rh 1.28, Pd1 0.50, Pd2 0.36, Pd3 0.42, Pt 0.33 μB. The magnetic atoms are taken to be those of Rh.", "The easy axis is c. Spins at right angles to it, along a, cost 1.99 meV per magnetic atom more, so K = 2.68 MJ/m³, to within about 0.26 from the k-points and how they are summed.", "In meV per magnetic atom, the energy along a less that along c is made of +1.61 from spin–orbit coupling in second variation with smearing, +0.39 from removing the smearing and +0.00 from the dipolar fields between the atoms (without a sample's shape). Half the change in each element's spin–orbit energy is Rh +0.09, Pd −0.42, Pt +1.63. That splits what two elements cause together equally between them, and would add up to the first part if second order were exact.", "Orbital moments are means over a site's atoms, projected on orthogonalised (Löwdin) atomic orbitals, in second variation, and positive where parallel to the atom's spin.", "The dipolar part is summed over the spin density of the run without spin–orbit coupling. It leaves out each atom's field on itself, taking an atom to be all the points that lie nearest to it.", "In its projected form, r²SCAN sees the spin density only along the direction that is being tested, so a tilt of the spins away from that direction has no exchange field. Symmetry lets the spins cant when they lie along some of these directions. The projected form leaves out the energy of that canting, which can exceed the whole anisotropy, and reverse its sign.", "The finest k-mesh has 11,664 points. The directions' energies are summed on it by tetrahedra, which have no smearing but converge more slowly with the k-mesh. The density, the spin and orbital moments and the elements' shares have a Gaussian smearing of 0.1 eV. The PAW data and the cutoff, of 627 eV, are the defaults of the DFT code."]}, "run_times": {"this_property": ["r²SCAN single point (8 atoms, 432 k-points, spin-polarised): 64 s on 4 vCPUs (Intel Xeon).", "NumPy and SciPy, dipolar sum over the spin density: 8 s on 4 vCPUs (Intel Xeon).", "r²SCAN single point with force-theorem magnetic anisotropy, continued from the converged state, 2 runs (8 atoms, 432 k-points, spin-polarised): 6.0 min (3,456-point k-mesh for the non-self-consistent bands) and 14 min (11,664-point k-mesh for the non-self-consistent bands) on 4 vCPUs (Intel Xeon).", "Together these used 84 vCPU-minutes."]}}